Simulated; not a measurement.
{"reaction": "InMe2(NMe2) → InHMe2 + MeN=CH2", "what": "β-Hydride elimination from NMe2 in (dimethylamido)dimethylindium, in the gas", "ligands": {"Me": "methyl", "NMe2": "dimethylamido"}, "about": "Each species is calculated as one uncharged molecule in vacuum, in its lowest form found, whatever its form in a real solid, liquid or vapour. Molecules are chosen to fill series, and some have never been made.", "series": ["β-Hydride elimination from NMe2 in MMe2(NMe2), in the gas", "β-Hydride elimination from X in InMe2X, in the gas", "β-Hydride elimination from NMe2 in In(NMe2)Z2, in the gas"], "method": {"program": "The DFT code, in Gaussian basis sets, with all electrons and scalar relativity (X2C).", "structures": "Shapes, conformers and spins were searched with the learned potential OrbMol-v2. The lowest few of each spin were then relaxed in PBE0-D3(BJ), which also gave the harmonic vibrations. That used x2c-TZVPPall on C and H, and the energies' basis on other atoms.", "energies": "Single points on those structures, each with a search for lower electronic states, in x2c-TZVPPall (quadruple zeta from K on) with added diffuse functions, and with no counterpoise correction. Open shells are unrestricted, and so is a singlet where that lowers it. Each species has the spin that is lowest in ωB97M-V, which is the main method. ωB97M(2) is a double hybrid.", "CCSD(T)": "On restricted Hartree–Fock orbitals, in x2c-TZVPPall, plus MP2's change on going to x2c-QZVPPall with added diffuse functions. Hf to Hg instead have cc-pwCVTZ-PP and cc-pwCVQZ-PP, with core potentials. The valence is correlated, with any shells just under it, and the rest is frozen. It isn't extrapolated to a complete basis.", "thermal_terms": "An ideal gas at 1 bar, of rigid rotors with PBE0-D3(BJ)'s unscaled harmonic vibrations. The entropy of modes under about 100 cm⁻¹ is damped by Grimme's formula. Only one conformer counts, so entropies and free energies of floppy molecules are rough. All the methods share these terms, and the spin–orbit shift.", "charges_and_bond_orders": "Intrinsic charges and spin populations come from the DFT code's own form of intrinsic atomic orbitals, and bond orders are Wiberg–Mayer indices in similar orbitals.", "spin_orbit_coupling": "Its shift is that of self-consistent two-component PBE0, in a triple-zeta basis with spin–orbit core potentials on heavy atoms. A light degenerate radical has its first-order lowering instead, and a free F, Cl or Br atom has its hydride's shift plus that lowering (an atom's from the DFT code's built-in PBE atom)."}, "check_against_measurements": "This kind of step is unchecked, as the check had no such case. On 16 measured enthalpies of reductive elimination (of H2, CH4, SiH4 or a halogen, mostly from groups 13 and 14), ωB97M-V is off by a mean of 11 kJ/mol (3.7%), and passes the marks that were set beforehand.", "check_of_the_search": "Of 139 random reactions that were searched again, with 2.5 times the effort and other random starts, 0 of 263 species and 2 of 32 saddles came out over 4 kJ/mol lower. The largest fall in a barrier was 41 kJ/mol (13%). The reaction enthalpies moved by a mean of 0.1 kJ/mol (0.04%). That leaves out 1 whose repeat hadn't ended.", "products_less_reactants": {"enthalpy_at_298_K_kJ_per_mol": {"ωB97M-V": 109.7, "PBE0-D3(BJ)": 120.6, "r²SCAN-D4": 117.6, "ωB97M(2)": 115.7, "CCSD(T)": 113.8}, "agreement": "The 5 values agree on its sign. They span 11 kJ/mol, or 10% of ωB97M-V's.", "its_parts_kJ_per_mol": {"ωB97M-V electronic energy": 129.2, "spin–orbit shift": -0.2, "PBE0-D3(BJ) zero-point energy": -20.2, "heating to 298 K": 0.9}, "PBE0-D3(BJ)_entropy_at_298_K_J_per_mol_K": 170, "ωB97M-V_Gibbs_energy_at_1_bar_kJ_per_mol": {"298 K": 59, "500 K": 23, "700 K": -13}, "D3(BJ)_dispersion's_part_of_PBE0's_value_kJ_per_mol": 11.0}, "barrier": {"path": "One step, in the reactant's spin, in which a hydrogen moves from the ligand's β carbon to the centre, through a four-membered ring. No other mechanism was searched, and one may be faster.", "search": "It's the lowest found in 16 tries with the learned potential OrbMol-v2, refined in PBE0-D3(BJ). It was followed downhill to both sides in PBE0-D3(BJ) too.", "check_against_measurements": "This reaction counts as unchecked, as the check had too few cases like it. A check on 9 measured activation energies (of β-hydride elimination from alkyls of B, Al and Ga, and of the decay of SiH4, Si2H6 and GeH4) missed its marks, as only 5 gave a saddle in PBE0. With ωB97M-V added for such saddles, 9 of the same cases give one, and ωB97M-V is off by a mean of 10 kJ/mol (6.3%), and most on Si2H6, whose saddle lies under its products. Its changes between like molecules are 83% off, and too few are clear for a verdict.", "from_the_separate_reactants_to_the_saddle_without_tunnelling": {"enthalpy_at_298_K_kJ_per_mol": {"ωB97M-V": 142.3, "PBE0-D3(BJ)": 139.7, "r²SCAN-D4": 126.7, "ωB97M(2)": 144.9, "CCSD(T)": 142.8}, "agreement": "The 5 values agree on its sign. They span 18 kJ/mol, or 13% of ωB97M-V's.", "its_parts_kJ_per_mol": {"ωB97M-V electronic energy": 158.0, "spin–orbit shift": 0.1, "PBE0-D3(BJ) zero-point energy": -14.4, "heating to 298 K": -1.3}, "PBE0-D3(BJ)_entropy_at_298_K_J_per_mol_K": 2, "ωB97M-V_Gibbs_energy_at_1_bar_kJ_per_mol": {"298 K": 142, "500 K": 141, "700 K": 140}, "D3(BJ)_dispersion's_part_of_PBE0's_value_kJ_per_mol": -1.8}, "saddle_in_PBE0-D3(BJ)": {"imaginary_wavenumber_cm⁻¹": 691, "breaking": [{"bond": "C–H", "length_Å": 1.702, "order": 0.31}, {"bond": "In–N", "length_Å": 2.329, "order": 0.41}], "forming": [{"bond": "In–H", "length_Å": 1.915, "order": 0.49}], "moving_hydrogen's_intrinsic_charge_e": -0.17, "centre's_intrinsic_charge_e": 0.88, "atoms_Å": "In 0.000 0.000 0.000; C -0.490 -1.105 1.771; H -1.545 -1.376 1.762; H -0.292 -0.491 2.650; H 0.109 -2.012 1.824; C -0.898 1.375 -1.378; H -1.946 1.547 -1.132; H -0.362 2.322 -1.319; H -0.835 0.991 -2.395; C 2.618 0.430 1.783; N 2.060 0.939 0.545; C 2.449 0.292 -0.539; H 2.242 1.013 2.623; H 3.710 0.507 1.782; H 2.361 -0.624 1.965; H 1.374 -0.974 -0.912; H 2.251 0.754 -1.503; H 3.292 -0.404 -0.526"}}, "rates": {"method": "Transition-state theory for this one path, with no tunnelling or recrossing. It's capped where the step or its reverse would outrun the collisions of hard spheres 5 Å across. It's the forward rate alone, in the high-pressure limit, so a small molecule at a reactor's pressure can be far slower, and a surface far faster. The rates aren't checked against measurements, and an error of 10 kJ/mol changes one 8-fold at 300 °C. The methods share their entropies, whose error can be tenfold too, and isn't in the spread.", "200 °C": {"log10_of_the_rate_per_s": {"ωB97M-V": -2.6, "PBE0-D3(BJ)": -2.3, "r²SCAN-D4": -0.8, "ωB97M(2)": -2.8, "CCSD(T)": -2.6}, "spread_across_methods_in_powers_of_ten": 2.0, "in_ωB97M-V": {"set_by": "the saddle", "ΔH_kJ_per_mol": 142, "log10_of_the_prefactor_of_exp(−ΔH/RT)_per_s": 13.1}}, "300 °C": {"log10_of_the_rate_per_s": {"ωB97M-V": 0.3, "PBE0-D3(BJ)": 0.5, "r²SCAN-D4": 1.7, "ωB97M(2)": 0.0, "CCSD(T)": 0.2}, "spread_across_methods_in_powers_of_ten": 1.7, "in_ωB97M-V": {"set_by": "the saddle", "ΔH_kJ_per_mol": 142, "log10_of_the_prefactor_of_exp(−ΔH/RT)_per_s": 13.2}}, "400 °C": {"log10_of_the_rate_per_s": {"ωB97M-V": 2.3, "PBE0-D3(BJ)": 2.5, "r²SCAN-D4": 3.5, "ωB97M(2)": 2.1, "CCSD(T)": 2.3}, "spread_across_methods_in_powers_of_ten": 1.4, "in_ωB97M-V": {"set_by": "the saddle", "ΔH_kJ_per_mol": 142, "log10_of_the_prefactor_of_exp(−ΔH/RT)_per_s": 13.3}}}, "species": [{"species": "InMe2(NMe2)", "name": "(dimethylamido)dimethylindium", "formula": "C4H12InN", "spin": "singlet", "starts_relaxed": {"by the learned potential": 24, "by DFT, until clearly higher": 1}, "in_PBE0-D3(BJ)": {"bonds_to_the_centre": [{"ligand": "Me", "count": 2, "distances_Å": {"In–C": 2.149}, "bond_order": 0.86, "relaxed_force_constant_N_per_m": 194, "ligand's_intrinsic_charge_e": -0.3}, {"ligand": "NMe2", "count": 1, "distances_Å": {"In–N": 2.035}, "bond_order": 0.92, "relaxed_force_constant_N_per_m": 273, "ligand's_intrinsic_charge_e": -0.36}], "angles_degrees": {"C–In–C": [135], "C–In–N": [113]}, "centre's_charge_e": {"intrinsic": 0.97, "Bader": 1.32}, "dipole_moment_D": 0.87, "highest_filled_level_eV": -5.61, "orbital_gap_eV": 5.03, "zero_point_energy_kJ_per_mol": 398.9, "entropy_at_298_K_J_per_mol_K": 428, "strongest_harmonic_infrared_bands_[cm⁻¹,km/mol]": [[524, 70], [1009, 108], [1242, 70], [2950, 315], [2971, 132]], "atoms_Å": "In 0.000 0.000 0.000; C -0.781 -0.724 1.866; H -1.867 -0.795 1.845; H -0.488 -0.051 2.673; H -0.367 -1.711 2.081; C -0.877 0.668 -1.844; H -1.964 0.635 -1.805; H -0.563 1.692 -2.052; H -0.534 0.036 -2.664; C 2.863 -0.320 1.076; N 2.033 0.074 -0.028; C 2.801 0.526 -1.154; H 2.259 -0.661 1.920; H 3.494 0.508 1.435; H 3.546 -1.142 0.806; H 2.149 0.820 -1.980; H 3.429 1.395 -0.904; H 3.480 -0.256 -1.532"}}, {"species": "InHMe2", "name": "hydridodimethylindium", "formula": "C2H7In", "spin": "singlet", "starts_relaxed": {"by the learned potential": 16, "by DFT, until clearly higher": 1}, "in_PBE0-D3(BJ)": {"bonds_to_the_centre": [{"ligand": "H", "count": 1, "distances_Å": {"In–H": 1.738}, "bond_order": 0.9, "relaxed_force_constant_N_per_m": 178, "ligand's_intrinsic_charge_e": -0.2}, {"ligand": "Me", "count": 2, "distances_Å": {"In–C": 2.158}, "bond_order": 0.87, "relaxed_force_constant_N_per_m": 190, "ligand's_intrinsic_charge_e": -0.33}], "angles_degrees": {"C–In–C": [120], "C–In–H": [119, 121]}, "centre's_charge_e": {"intrinsic": 0.86, "Bader": 1.19}, "dipole_moment_D": 0.58, "highest_filled_level_eV": -7.2, "orbital_gap_eV": 5.99, "zero_point_energy_kJ_per_mol": 199.5, "entropy_at_298_K_J_per_mol_K": 337, "strongest_harmonic_infrared_bands_[cm⁻¹,km/mol]": [[330, 43], [450, 137], [707, 136], [740, 63], [1764, 290]], "atoms_Å": "In 0.000 0.000 0.000; H -0.787 -0.810 -1.321; C -1.087 1.377 1.258; H -1.017 1.059 2.300; H -0.637 2.370 1.189; H -2.137 1.447 0.980; C 2.093 -0.374 0.373; H 2.431 0.105 1.291; H 2.689 0.008 -0.460; H 2.279 -1.447 0.442"}}, {"species": "MeN=CH2", "name": "N-methylmethanimine", "formula": "C2H5N", "smiles": "C=NC", "spin": "singlet"}], "run_times": ["search over shapes, conformers and spins, with the learned potential OrbMol-v2, 3 runs (8 to 18 atoms): 20 to 88 s each on 4 vCPUs (AMD EPYC).", "PBE0-D3(BJ) relaxations and vibrations, in the DFT code (18 atoms): 143 s on 8 vCPUs (AMD EPYC).", "single points in four functionals, with PBE0's charges and bond orders, in the DFT code, 2 runs (18 atoms): 109 to 136 s each on 8 vCPUs (AMD EPYC).", "PBE0-D3(BJ) relaxations and vibrations, in the DFT code, 2 runs (8 to 10 atoms): 34 to 87 s each on 4 vCPUs (AMD EPYC).", "single points in four functionals, with PBE0's charges and bond orders, in the DFT code, 2 runs (8 to 10 atoms): 23 to 69 s each on 4 vCPUs (AMD EPYC).", "PBE0 single points without and with spin–orbit coupling, in the DFT code, 4 runs (8 to 18 atoms): 4 to 22 s each on 4 vCPUs (AMD EPYC).", "CCSD(T) in a triple-zeta basis, and MP2 in a quadruple-zeta one, in the DFT code, 2 runs (18 atoms): 230 to 296 s each on 16 vCPUs (AMD EPYC).", "CCSD(T) in a triple-zeta basis, and MP2 in a quadruple-zeta one, in the DFT code, 2 runs (8 to 10 atoms): 6 to 32 s each on 8 vCPUs (AMD EPYC).", "search for the saddle point, with the learned potential OrbMol-v2 (18 atoms): 278 s on 4 vCPUs (AMD EPYC).", "PBE0-D3(BJ) saddle search and vibrations, in the DFT code (18 atoms): 431 s on 8 vCPUs (AMD EPYC)."]}